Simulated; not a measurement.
{"formula": "BaIr3Si7", "space_group": "R-3c", "property": "Bader charges", "method": {"name": "r²SCAN, with Bader's analysis of the density", "program": "our DFT code", "known_error": "In our tests on over 100 crystals, our DFT code's and VASP's mean charges of an element differed by 0.01 e in the median, and by about 0.3 e at most, in perchlorates, where our DFT code's match a calculation with all the electrons."}, "notes": ["Sites are numbered by element in the order of the structure's list, and are given only where an element's atoms differ by 0.05 e or more.", "A Bader charge is not an oxidation state: in a salt it's usually smaller, and in an alloy it also counts how the atoms share the space.", "Our own script averages the atoms' charges, and gives any maximum of the density on a bond between two like atoms of a non-metal or metalloid to those atoms.", "Electrons between the atoms, as in an electride, count as an atom's unless the density has a maximum there.", "The values leave out spin–orbit coupling."], "values": {"mean_charges_e": {"Ba": 1.17, "Ir": -1.43, "Si": 0.45}, "charges_of_unlike_sites_e": {"Si1": 0.79, "Si2": 0.39}, "mean_basin_volumes_Å3": {"Ba": 19.5, "Ir": 21.4, "Si": 13.4}}, "structure": {"cell": {"a": 7.753, "c": 20.472}, "sites": [["Ba", "6b", 0, 0, 0], ["Ir", "18e", 0.316, 0, 0.25], ["Si", "6a", 0, 0, 0.25], ["Si", "36f", 0.0109, 0.1972, 0.1388]], "relaxed_in": "r²SCAN", "starting_structure": "a calculated one from the Alexandria database"}, "ground_state": {"method": "r²SCAN", "program": "our DFT code", "energy_above_hull_meV_per_atom": 121, "magnetic_order": "none"}, "run_times": {"this_property": ["Our DFT code, r²SCAN single point with Bader charges (22 atoms, 320 k-points): 44 s on 16 vCPUs (Intel Xeon)."]}}